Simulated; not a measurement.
{"formula": "Zr4W2Al3C3", "space_group": "C2/c", "property": "Bader charges", "method": {"name": "r²SCAN, with Bader's analysis of the density", "program": "our DFT code", "known_error": "In our tests on over 100 crystals, our DFT code's and VASP's mean charges of an element differed by 0.01 e in the median, and by about 0.3 e at most, in perchlorates, where our DFT code's match a calculation with all the electrons."}, "notes": ["A Bader charge is not an oxidation state: in a salt it's usually smaller, and in an alloy it also counts how the atoms share the space.", "Our own script averages the atoms' charges, and gives any maximum of the density on a bond between two like atoms of a non-metal or metalloid to those atoms.", "Electrons between the atoms, as in an electride, count as an atom's unless the density has a maximum there.", "The values leave out spin–orbit coupling."], "structure": {"cell": {"a": 9.599, "b": 5.554, "c": 14.266, "beta": 103.18}, "sites": [["Zr", "8f", 0.1152, 0.0793, 0.0959], ["Zr", "8f", 0.2158, 0.0869, 0.4041], ["W", "8f", 0.0603, 0.413, 0.9201], ["Al", "4e", 0, 0.8642, 0.25], ["Al", "8f", 0.1406, 0.4441, 0.2485], ["C", "4c", 0.25, 0.25, 0], ["C", "8f", 0.0806, 0.2581, 0.5]], "relaxed_in": "r²SCAN", "starting_structure": "a calculated one from the Open Quantum Materials Database"}, "values": {"mean_charges_e": {"Zr": 1.55, "W": 0.17, "Al": -0.29, "C": -1.9}, "mean_basin_volumes_Å3": {"Zr": 13.8, "W": 18.8, "Al": 18.9, "C": 11.9}}, "ground_state": {"method": "r²SCAN", "program": "our DFT code", "energy_above_hull_meV_per_atom": 75, "magnetic_order": "none"}, "run_times": {"this_property": ["Our DFT code, r²SCAN single point with Bader charges (24 atoms, 243 k-points): 48 s on 16 vCPUs (Intel Xeon)."]}}